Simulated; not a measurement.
{"formula": "Al2O3", "space_group": "R-3c", "property": "the band gap in LAK, TASK, mTASK or HLE17, semilocal stand-ins for a hybrid", "method": {"name": "a meta-GGA made for gaps, starting from the crystal as relaxed in r²SCAN", "program": "VASP 6.6.1", "settings": {"functional": "LAK"}, "run_in": "LAK", "in_general": "Each meta-GGA is self-consistent on the ground state's structure and magnetic order, without spin–orbit coupling. In our tests against measured gaps, mean errors for s–p semiconductors and wide-gap insulators were: TASK +0.1 and −0.5 eV, mTASK +0.4 and +0.5, LAK −0.2 and −2.4, HLE17 −0.3 and −1.7, and r²SCAN −0.6 and −2.5. All were low for oxides with empty d shells, and TASK averaged −0.7 in oxides and fluorides. VASP gives the levels, and our own scripts find the band edges. Any check in GPAW calls Libxc through a wrapper of our own for LAK and HLE17, and makes some of its PAW files afresh."}, "values": {"band_gap_in_LAK_in_eV": 7.45, "excess_of_the_least_direct_gap_over_the_band_gap_in_LAK_in_eV": 0}, "structure": {"cell": {"a": 4.759, "c": 12.995}, "sites": [["Al", "12c", 0, 0, 0.1481], ["O", "18e", 0.3064, 0, 0.25]], "relaxed_in": "r²SCAN", "starting_structure": "a measured one from the Crystallography Open Database"}, "notes_on_the_results": {"notes": ["Band gap in LAK, by VASP, on the structure that r²SCAN gave: 7.45 eV, direct, at Γ.", "Band gap in r²SCAN itself, by our DFT code in the ground state: 7.14 eV, direct, at Γ."]}, "run_times": {"this_calculation": ["VASP, LAK ground state and band-edge search (10 atoms, 100 k-points): 60 s on 16 vCPUs (AMD EPYC)."]}}